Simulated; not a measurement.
{"formula": "SmMoO4Cl", "space_group": "C2/m", "property": "infrared spectrum", "method": {"name": "r²SCAN, from the harmonic vibrations at Γ and the Born charges", "program": "our DFT code", "known_error": "In our tests of r²SCAN on 200 measured infrared and Raman lines of 41 crystals, half of the frequencies were within 1.6% and nine in ten within 7%, soft ones worst, but no intensity was compared with a measurement; none of those tests used our PAW files with 4f in the core."}, "notes": ["By symmetry, the optical modes are 13Ag + 8Bg, seen in Raman spectra alone; and 7Au + 11Bu, seen in infrared spectra alone.", "Only a few kinds of bond are examined in naming a mode's motion, so it may also stretch others.", "The lines are at their harmonic, transverse frequencies. Stability away from Γ wasn't calculated. Intensities are areas, averaged over directions and for a mole of the formula as it's written. A relative one has the largest as 100, and is null where symmetry forbids the line. Brackets give the direction of the field that is absorbed. Only the main shares of the kinetic energy are given.", "The remaining notes are on the crystal's structure and ground state.", "Sm is calculated as trivalent, with its 4f electrons held in the core, so their moment and levels are left out. Its PAW file is pslibrary's, regenerated with an added f projector that was set by agreement with VASP.", "Sm's empty 4f level may really lie below the conduction band, and narrow the gap.", "The gap in r²SCAN is usually too narrow, unless a real 4f level lies inside it."], "caution": "Some of these results are doubtful; see the notes after them.", "structure": {"cell": {"a": 10.383, "b": 7.38, "c": 6.918, "beta": 106.84}, "sites": [["Sm", "4i", 0.2229, 0, 0.1125], ["Mo", "4i", 0.3626, 0, 0.7324], ["O", "4i", 0.2947, 0, 0.4709], ["O", "4i", 0.4617, 0, 0.2053], ["O", "8j", 0.1969, 0.3142, 0.1513], ["Cl", "4i", 0.0104, 0, 0.7621]], "relaxed_in": "r²SCAN", "starting_structure": "a calculated one from the Materials Project"}, "values": {"infrared_active_lines": 18, "strongest_line_cm-1": 905, "its_intensity_km_per_mol": 1462, "total_intensity_km_per_mol": 5416, "highest_polar_longitudinal_frequency_cm-1": 997, "lines": [{"frequency_cm-1": 52, "symmetry": "Bg", "relative_intensity": null, "raman_active": true, "kinetic_energy": "Cl 87%"}, {"frequency_cm-1": 70, "symmetry": "Au (∥ b)", "relative_intensity": 0, "raman_active": false, "kinetic_energy": "Cl 70%, O 21%"}, {"frequency_cm-1": 82, "symmetry": "Bg", "relative_intensity": null, "raman_active": true, "kinetic_energy": "O 39%, Mo 38%, Sm 17%", "motion": "shifts MoO₄ groups"}, {"frequency_cm-1": 90, "symmetry": "Ag", "relative_intensity": null, "raman_active": true, "kinetic_energy": "Sm 57%, O 27%"}, {"frequency_cm-1": 103, "symmetry": "Ag", "relative_intensity": null, "raman_active": true, "kinetic_energy": "O 51%, Mo 25%, Sm 21%"}, {"frequency_cm-1": 115, "symmetry": "Bg", "relative_intensity": null, "raman_active": true, "kinetic_energy": "Sm 51%, O 46%"}, {"frequency_cm-1": 119, "symmetry": "Ag", "relative_intensity": null, "raman_active": true, "kinetic_energy": "Sm 54%, O 24%, Mo 16%"}, {"frequency_cm-1": 121, "symmetry": "Au (∥ b)", "relative_intensity": 0, "raman_active": false, "kinetic_energy": "O 89%", "motion": "turns MoO₄ groups"}, {"frequency_cm-1": 135, "symmetry": "Bu (⊥ b)", "relative_intensity": 3, "raman_active": false, "kinetic_energy": "Cl 46%, O 20%, Mo 20%"}, {"frequency_cm-1": 140, "symmetry": "Au (∥ b)", "relative_intensity": 7, "raman_active": false, "kinetic_energy": "Sm 40%, O 37%, Mo 15%"}, {"frequency_cm-1": 158, "symmetry": "Bu (⊥ b)", "relative_intensity": 15, "raman_active": false, "kinetic_energy": "Sm 50%, Mo 26%, O 19%"}, {"frequency_cm-1": 161, "symmetry": "Ag", "relative_intensity": null, "raman_active": true, "kinetic_energy": "Sm 38%, Mo 34%, O 25%", "motion": "shifts MoO₄ groups"}, {"frequency_cm-1": 172, "symmetry": "Bg", "relative_intensity": null, "raman_active": true, "kinetic_energy": "O 91%", "motion": "turns MoO₄ groups"}, {"frequency_cm-1": 178, "symmetry": "Ag", "relative_intensity": null, "raman_active": true, "kinetic_energy": "Mo 46%, O 37%", "motion": "shifts MoO₄ groups"}, {"frequency_cm-1": 186, "symmetry": "Bu (⊥ b)", "relative_intensity": 16, "raman_active": false, "kinetic_energy": "Cl 36%, Sm 35%, O 24%"}, {"frequency_cm-1": 210, "symmetry": "Ag", "relative_intensity": null, "raman_active": true, "kinetic_energy": "Cl 77%"}, {"frequency_cm-1": 213, "symmetry": "Bu (⊥ b)", "relative_intensity": 2, "raman_active": false, "kinetic_energy": "O 82%", "motion": "turns MoO₄ groups"}, {"frequency_cm-1": 217, "symmetry": "Bu (⊥ b)", "relative_intensity": 9, "raman_active": false, "kinetic_energy": "Cl 77%"}, {"frequency_cm-1": 220, "symmetry": "Bg", "relative_intensity": null, "raman_active": true, "kinetic_energy": "O 49%, Mo 30%, Sm 20%", "motion": "stretches Sm–O"}, {"frequency_cm-1": 230, "symmetry": "Au (∥ b)", "relative_intensity": 5, "raman_active": false, "kinetic_energy": "O 70%", "motion": "turns MoO₄ groups"}, {"frequency_cm-1": 231, "symmetry": "Ag", "relative_intensity": null, "raman_active": true, "kinetic_energy": "Cl 89%"}, {"frequency_cm-1": 271, "symmetry": "Au (∥ b)", "relative_intensity": 1, "raman_active": false, "kinetic_energy": "O 88%", "motion": "bends MoO₄ groups"}, {"frequency_cm-1": 288, "symmetry": "Bu (⊥ b)", "relative_intensity": 2, "raman_active": false, "kinetic_energy": "O 87%", "motion": "bends MoO₄ groups"}, {"frequency_cm-1": 292, "symmetry": "Bg", "relative_intensity": null, "raman_active": true, "kinetic_energy": "O 97%", "motion": "bends MoO₄ groups"}, {"frequency_cm-1": 307, "symmetry": "Ag", "relative_intensity": null, "raman_active": true, "kinetic_energy": "O 87%", "motion": "bends MoO₄ groups"}, {"frequency_cm-1": 320, "symmetry": "Au (∥ b)", "relative_intensity": 0, "raman_active": false, "kinetic_energy": "O 97%", "motion": "bends MoO₄ groups"}, {"frequency_cm-1": 329, "symmetry": "Bg", "relative_intensity": null, "raman_active": true, "kinetic_energy": "O 92%", "motion": "bends MoO₄ groups"}, {"frequency_cm-1": 335, "symmetry": "Bu (⊥ b)", "relative_intensity": 2, "raman_active": false, "kinetic_energy": "O 84%", "motion": "bends MoO₄ groups"}, {"frequency_cm-1": 352, "symmetry": "Ag", "relative_intensity": null, "raman_active": true, "kinetic_energy": "O 95%", "motion": "bends MoO₄ groups"}, {"frequency_cm-1": 395, "symmetry": "Ag", "relative_intensity": null, "raman_active": true, "kinetic_energy": "O 84%, Mo 15%", "motion": "bends MoO₄ groups"}, {"frequency_cm-1": 401, "symmetry": "Bu (⊥ b)", "relative_intensity": 6, "raman_active": false, "kinetic_energy": "O 81%, Mo 15%", "motion": "bends MoO₄ groups"}, {"frequency_cm-1": 768, "symmetry": "Au (∥ b)", "relative_intensity": 100, "raman_active": false, "kinetic_energy": "O 80%, Mo 20%", "motion": "stretches Mo–O antisymmetrically"}, {"frequency_cm-1": 812, "symmetry": "Bg", "relative_intensity": null, "raman_active": true, "kinetic_energy": "O 82%, Mo 18%", "motion": "stretches Mo–O antisymmetrically"}, {"frequency_cm-1": 823, "symmetry": "Bu (⊥ b)", "relative_intensity": 89, "raman_active": false, "kinetic_energy": "O 80%, Mo 20%", "motion": "stretches Mo–O antisymmetrically"}, {"frequency_cm-1": 838, "symmetry": "Ag", "relative_intensity": null, "raman_active": true, "kinetic_energy": "O 81%, Mo 19%", "motion": "stretches Mo–O antisymmetrically"}, {"frequency_cm-1": 869, "symmetry": "Ag", "relative_intensity": null, "raman_active": true, "kinetic_energy": "O 79%, Mo 21%", "motion": "stretches Mo–O antisymmetrically"}, {"frequency_cm-1": 905, "symmetry": "Bu (⊥ b)", "relative_intensity": 100, "raman_active": false, "kinetic_energy": "O 82%, Mo 18%", "motion": "stretches Mo–O antisymmetrically"}, {"frequency_cm-1": 959, "symmetry": "Bu (⊥ b)", "relative_intensity": 10, "raman_active": false, "kinetic_energy": "O 99%", "motion": "stretches Mo–O symmetrically"}, {"frequency_cm-1": 965, "symmetry": "Ag", "relative_intensity": null, "raman_active": true, "kinetic_energy": "O 99%", "motion": "stretches Mo–O symmetrically"}]}, "ground_state": {"method": "r²SCAN", "program": "our DFT code", "energy_above_hull_meV_per_atom": 0, "magnetic_order_without_4f_moments": "none"}, "notes_on_the_results": {"notes": ["The second strongest line, at 768 cm⁻¹, is 100% as strong as the strongest, so a small error could make them change places.", "The Born charges, as means over directions and each element's atoms, are 4.58 for Sm, 4.32 for Mo, −1.92 for O and −1.21 for Cl. A line's dipole needn't follow from the mean Born charges, since their principal values run from −4.18 to −0.64 for O and from −1.81 to −0.74 for Cl."]}, "run_times": {"this_property": ["Our DFT code, r²SCAN DFPT Γ-point phonons, permittivity and Born charges with their ground state (14 atoms, 45 k-points, 96-point k-mesh for the field's response in a reduced basis, 256-point k-mesh for the sum of the electric susceptibility): 7.7 min on 16 vCPUs (Intel Xeon)."]}}